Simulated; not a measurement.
{"step": "Si3H8* → SiH3SiH2SiH2* + H*", "covered_by": "Si*, 18 in the cell, or 14.5 a nm²", "face": "tetragonal WSi₂(112)", "about": "Part of a network of reactions for the thermal atomic layer deposition of WSi2 on itself. The slab was cut from the crystal at rev-vdW-DF2's lattice (a = 3.226, c = 7.858 Å), and is 8.4 Å thick, with its lowest 57% of atoms held and Si outermost. In rev-vdW-DF2 it had the lowest surface energy of 19 endings of 9 low-index faces that aren't polar, each in its smallest cell, at chemical potentials midway between those of the film's equilibria with its two neighbouring solids. In rev-vdW-DF2's tests of this slab with Cl, CO and an adatom, a finer k-mesh than the energies' moved an energy of adsorption by up to 0.005 eV (0.3%), a wider cell (where the site was the same) by 0.04 eV (2.4%), and more held layers by 0.09 eV (5.5%), where the percentages are of those energies' mean size. Its outer atoms shift off their symmetric places, in patterns that lie within 0.02 eV a cell of one another. The film is taken to be this form of the crystal, though it may grow in another, or be amorphous.", "method": "Plane-wave PAW DFT in our DFT code. rev-vdW-DF2 made the structures and vibrations, from starts that learned potentials proposed, and r²SCAN+rVV10, optB88-vdW and RPBE are single points on those structures. optB88-vdW is close kin to rev-vdW-DF2, so their agreement shows little. RPBE has no dispersion, so it binds large fragments too weakly, to the slab and to each other. A star marks what is adsorbed. Energies are electronic, with no zero-point energy unless they say so. PET-MAD ran with D3 dispersion. The slab is W24Si60, with its lowest 48 atoms held, in a cell of 1.24 nm² by 30 Å, with a dipole correction. Its k-mesh is 2×2 shifted for structures and 3×3 for energies, which are extrapolated from a Gaussian smearing of 0.2 eV. Each energy had a search for lower electronic states. rev-vdW-DF2's also tested for a magnet, and the other methods have spin only where it found one. In a bond or a structure the slab's atoms are marked (s) and the layer's (l), and z is from the slab's highest atom under the layer alone. Atoms count as bonded within 1.22 times the sum of their covalent radii plus 0.1 Å, and hollows of different stacking aren't told apart. Wavenumbers are with the slab held still, so by the reduced mass the stretch of a bond to one of its atoms is too low, by up to about half where that atom is much the lighter. The layer is held still too, so the stretch of a heavy atom's bond to one of its light atoms can be several times too low. The layer serves as the surface. Its atoms stay near their places in the lowest arrangement found in which all touch the slab, and none of the slab's moves by over about 1.8 Å. Each energy is taken against that layer alone. Whatever the equation names is added to the whole layer. Whether such a layer would form, or last at a process's temperature, isn't tested here. Each reactant and product is at its lowest found, in a cell of its own with the whole layer. But Si3H8* was sought by landing the free molecule, so a lower form may lie behind a barrier. A path may pass through such a form, and the values still count from the given one.", "the_layer_alone_in_rev-vdW-DF2": {"copies_by_their_bonds": {"Si to 1 Si": 7, "Si to 2 Si and 1 W": 6, "Si to 2 Si": 2, "Si to 1 Si and 1 W": 1, "Si to 3 Si and 1 W": 1, "Si to 3 Si": 1}, "contacts_of_bonding_length_between_copies": {"Si–Si": 27}, "it_rebuilds_the_face": "It moves atoms of the slab by up to about 1.4 Å."}, "search": "The learned potential PET-MAD began 18 scans and 40 guesses with the bonds half made, and refined the lowest. Another search began from a low pose of Si3H8* that DFT had relaxed. DFT tried only the lowest few paths, and a lower one may exist. Moves between sites are taken to be faster than the step.", "known_errors": ["Against 15 barriers of small molecules on Ru, Rh, Ir and NiAl, derived from measurements (three are those of functionals that match molecular beams, one of them RPBE), the mean absolute error was 0.41 eV (46% of the mean size) in rev-vdW-DF2, 0.50 (55%) in r²SCAN+rVV10, 0.35 (39%) in optB88-vdW and 0.16 (18%) in RPBE. On average rev-vdW-DF2 put the 7 from the gas 0.56 eV (77%) too low, the 5 splittings on the surface 0.29 eV (31%) too low and the 3 recombinations 0.28 eV (22%) too high. In rev-vdW-DF2, 29 differences between them of over 0.2 eV (0.87 on average) were 58% off, and 86% had the right sign. So rev-vdW-DF2 missed our pass mark (0.2 eV and 25%, with differences under 50% off and 85% right in sign). RPBE met it. Trends between faces are barely tested. No measured case had a halogen, a precursor or a large ligand, or was on Mo or a silicide.", "That check is of clean faces. Among spectators only two values were checked, water's binding among O on Ru and CO's barrier to burning among O on Rh (with 0.44 of a layer, against the measured 0.5), and the mean absolute error was 0.18 eV (20% of the mean size) in rev-vdW-DF2, 0.33 (37%) in r²SCAN+rVV10, 0.18 (21%) in optB88-vdW and 0.27 (30%) in RPBE. These are too few for a pass.", "A lower arrangement may exist. A fragment that is no step's reactant has seldom had such a start.", "Of 161 random states and tops on covered faces, a search twice as long from another seed found one lower by over 0.1 eV for 29 (18%), by 1.12 eV at most, and only a higher one for 25. It found one for 1 of the 2 that had none.", "In 14 random cases with no spin in the narrower cells, VASP's r²SCAN+rVV10 gave the saddles' heights over their two ends within 0.008 eV of this program's on average (1.0% of their mean size), and 0.04 eV at worst."], "outcome": "The top is a saddle that was converged on DFT's forces, with a negative curvature along its mode. DFT relaxations from its two sides gave the structures before and after it. Those could stop at 0.05 eV/Å, so either may be a shelf and no true minimum.", "top_above_the_reactants_eV": {"clean": {"rev-vdW-DF2": 0.26, "r²SCAN+rVV10": 0.27, "optB88-vdW": 0.35, "RPBE": 0.42}}, "top_above_the_free_molecule_eV": {"covered": {"rev-vdW-DF2": -0.17, "r²SCAN+rVV10": -0.15, "optB88-vdW": -0.21, "RPBE": 0.73, "range": "0.94 eV, 298% of their mean size (0.06 eV without RPBE)", "signs": "differ, but only by RPBE's"}, "clean": {"rev-vdW-DF2": -0.28, "r²SCAN+rVV10": -0.25, "optB88-vdW": -0.28, "RPBE": 0.7}}, "top_above_the_products_eV": {"covered": {"rev-vdW-DF2": 1.81, "r²SCAN+rVV10": 2.03, "optB88-vdW": 2.01, "RPBE": 1.68, "range": "0.35 eV, 19% of their mean size (0.22 eV without RPBE)"}, "clean": {"rev-vdW-DF2": 1.52, "r²SCAN+rVV10": 1.72, "optB88-vdW": 1.59, "RPBE": 1.65}}, "reaction_energy_eV": {"clean": {"rev-vdW-DF2": -1.26, "r²SCAN+rVV10": -1.45, "optB88-vdW": -1.23, "RPBE": -1.23}}, "rise_of_the_top_from_the_clean_face_eV": {"rev-vdW-DF2": 0.11, "r²SCAN+rVV10": 0.11, "optB88-vdW": 0.07, "RPBE": 0.03, "range": "0.08 eV, of values near zero (0.04 eV without RPBE)", "signs": "too near zero to tell"}, "rates": {"about": "By transition-state theory, at kT/h over the highest in free energy of the top and the two sides, with no tunnelling, diffusion or count of equivalent paths. Where two fragments meet, a constant is per site, and is to be multiplied by both coverages. The adsorbate's atoms vibrate harmonically on a rigid slab, with imaginary modes and those under 50 cm⁻¹ raised to that, which understates the entropy of what is loosely bound. They leave out the layer's own vibrations and the entropy of its arrangements.", "°C": [200, 300, 400], "backward": {"rev-vdW-DF2_zero_point_change_to_the_top_eV": -0.04, "rev-vdW-DF2_prefactor_over_the_top_at_300_°C_per_s": "7.2e+12", "log10_rate_constant_per_s": {"rev-vdW-DF2": [-6.0, -2.7, -0.4], "r²SCAN+rVV10": [-8.3, -4.6, -2.0], "optB88-vdW": [-8.1, -4.4, -1.8], "RPBE": [-4.6, -1.5, 0.6], "range": [3.7, 3.1, 2.6], "range_without_RPBE": [2.3, 1.9, 1.6]}}, "from_the_gas": {"about": "Of an ideal gas that is trapped at every collision, and then either leaves or takes this step, on 15 sites a nm².", "collisions_per_site_and_s_at_10_Pa": [8400.0, 7600.0, 7000.0], "log10_chance_per_collision": {"rev-vdW-DF2": [-3.0, -3.3, -3.4], "r²SCAN+rVV10": [-3.3, -3.5, -3.6], "optB88-vdW": [-2.6, -2.9, -3.1], "RPBE": [-12.7, -11.2, -10.2], "range": [10.1, 8.3, 7.1], "range_without_RPBE": [0.7, 0.6, 0.5]}}}, "in_rev-vdW-DF2": {"apart": {"Si3H8*": "no bond to the slab", "H*": "H to 1 Si", "SiH3SiH2SiH2*": "Si to 1 Si"}, "along_the_path": {"before": {"eV_against_the_top_on_the_structures_mesh": -0.35, "parting_Si1–H3_Å": 1.5, "bonded": "no bond to the slab"}, "top": {"eV_against_the_top_on_the_structures_mesh": 0.0, "parting_Si1–H3_Å": 1.74, "bonded": "Si to 1 Si; H to 1 Si"}, "after": {"eV_against_the_top_on_the_structures_mesh": -1.6, "parting_Si1–H3_Å": 3.48, "bonded": "Si to 1 Si; H to 1 Si"}}, "at_the_top": {"bonds_to_the_slab_Å": {"Si1–Si(l)": [2.89], "H3–Si(l)": [1.65]}, "own_bonds_Å": {"Si1–H2": 1.51, "Si1–H3": 1.74, "Si1–H4": 1.5, "Si1–Si5": 2.34, "Si5–H6": 1.5, "Si5–H7": 1.5, "Si5–Si8": 2.35, "Si8–H9": 1.49, "Si8–H10": 1.5, "Si8–H11": 1.49}, "bader_charge_e": -0.24, "bader_charges_e": {"Si1": 1.55, "Si5": 1.35, "Si8": 1.97}, "work_function_eV": {"the_layer_alone": 4.77, "with_it": 4.5}, "wavenumbers_cm-1": "152i 41 48 67 84 114 118 145 323 345 376 418 442 463 528 566 624 640 678 830 873 888 891 901 909 1480 2049 2098 2125 2134 2136 2149 2158"}}, "notes": ["Si3H8* is taken as it lands from the gas, with no full bond from its Si to the slab. A form with one may be much lower, and may be the one in which it lands on another face.", "In RPBE the reactant lies above the free molecule at this structure, so barriers and rates from that state mean little there."], "doubts": ["Some of these results are doubtful; see the notes after them."], "notes_on_the_results": {"doubts": ["Si3H8* moves an atom of the slab or the layer by 1.23 Å, so it doesn't simply lie on the face as that was cut.", "In rev-vdW-DF2 3 of 6 starts of Si3H8* didn't stay as they were. The lowest of those moved an atom of the surface by 1.8 Å, 0.38 eV above the given state.", "H* moves an atom of the slab or the layer by 1.5 Å, so it doesn't simply lie on the face as that was cut.", "In rev-vdW-DF2 3 of 5 starts of SiH3SiH2SiH2* didn't stay as they were. The lowest of those moved an atom of the surface by 1.7 Å, 0.29 eV above the given state."]}, "run_times": ["a search for a fragment's layers with the learned potential PET-MAD (113 atoms): 3,032 s on 16 vCPUs (AMD EPYC).", "anneals by molecular dynamics, and relaxations with a learned potential, and not DFT (102 atoms): 103 s on one shared H100.", "relaxations with a learned potential, and not DFT (102 atoms): 2 s on one shared H100.", "rev-vdW-DF2 relaxation of a slab in our DFT code, 5 runs (102 atoms): 54 to 243 s each on 16 vCPUs (AMD EPYC, Intel Xeon).", "rev-vdW-DF2 single point on a slab in our DFT code, with a search for lower electronic states, 4 runs (102 to 113 atoms): 35 to 361 s each on 16 vCPUs (AMD EPYC, Intel Xeon).", "a search for a fragment's poses with the learned potential PET-MAD (113 atoms): 778 s on 16 vCPUs (AMD EPYC).", "a search for a step's saddles with the learned potential PET-MAD, 2 runs (113 atoms): 1,464 to 1,507 s each on 16 vCPUs (AMD EPYC).", "rev-vdW-DF2 search for a saddle and its ends in our DFT code, with the learned potential PET-MAD choosing the steps, 2 runs (113 atoms): 1,106 to 1,123 s each on 16 vCPUs (AMD EPYC).", "r²SCAN+rVV10 single point on a slab in our DFT code, with a search for lower electronic states, 2 runs (102 to 113 atoms): 143 to 259 s each on 16 vCPUs (AMD EPYC, Intel Xeon).", "optB88-vdW single point on a slab in our DFT code, with a search for lower electronic states, 2 runs (102 to 113 atoms): 49 to 178 s each on 16 vCPUs (AMD EPYC, Intel Xeon).", "RPBE single point on a slab in our DFT code, with a search for lower electronic states, 2 runs (102 to 113 atoms): 34 to 42 s each on 16 vCPUs (AMD EPYC).", "rev-vdW-DF2 force constants of an adsorbate by finite differences in our DFT code, 2 runs (113 atoms): 313 to 466 s each on 16 vCPUs (AMD EPYC)."]}